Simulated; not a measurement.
{"formula": "Pd2PtAg", "space_group": "R3m", "property": "magnetic ground state among collinear orders", "method": {"name": "r²SCAN", "program": "dft", "known_error": "On metals with no moment on V to Ni or in an f shell in our tests, it told rightly whether a magnet has a net moment or is an antiferromagnet in 4 of 7, gave moments to 7 of 18 that have no magnetic order, and made weak magnets' moments several times too large. Its competing phases and elements may have used any of our builds. Put on one zero, their energies agreed within 0.13 meV per atom in nine of ten, but about one magnetic run in fifty ended in another state."}, "notes": ["The moments are spins alone, and a site's is that within a sphere whose radius is about 0.4 of its atom's shortest bond.", "A label such as Pd1 counts that element's sites, in the structure's order.", "The values with spin–orbit coupling rest on a further run, with no atom moved and the spins started along c. All the others leave it out."], "caution": "Some of these results are doubtful; see the notes after them.", "structure": {"cell": {"a": 2.776, "c": 27.884}, "sites": [["Pd", "3a", 0, 0, 0], ["Pd", "3a", 0, 0, 0.1687], ["Pt", "3a", 0, 0, 0.5841], ["Ag", "3a", 0, 0, 0.7512]], "relaxed_in": "r²SCAN", "starting_structure": "a calculated one from the Alexandria database"}, "values": {"magnetic_order": "ferromagnetic", "kind_of_order_is_decided_in_this_method": false, "net_moment_μB_per_formula_unit": 0.68, "magnetisation_T": 0.13, "site_moments_μB": {"Pd1": 0.23, "Pd2": 0.22, "Pt": 0.26}, "spin_polarisation_at_fermi_level_percent": -8, "with_spin_orbit": {"sizes_of_spin_moments_μB": {"Pd": 0.15, "Pt": 0.16}, "net_spin_moment_μB_per_formula_unit": 0.45}, "without_it_on_the_same_k_points": {"sizes_of_spin_moments_μB": {"Pd": 0.22, "Pt": 0.25}, "net_spin_moment_μB_per_formula_unit": 0.66}, "list_of_orders": [{"order": "parallel spins", "energy_meV_per_magnetic_atom": 0}, {"order": "spins opposed in all of the Pd1–Pd2 pairs at 4.71 Å", "energy_meV_per_magnetic_atom": 0.4}, {"order": "no moments", "energy_meV_per_magnetic_atom": 5.0}]}, "ground_state": {"method": "r²SCAN", "program": "dft", "energy_above_hull_meV_per_atom": 38}, "notes_on_the_results": {"notes": ["By their coarse meshes of k-points, the list's energies can be several meV off.", "The polarisation is averaged over about 0.1 eV, and is negative since it favours the minority spin.", "The crystal lies 38 meV per atom above another structure of this formula, one from OQMD in space group Cmmm.", "The magnetic order is undecided, since the lowest states are too close to rank with confidence. One of them has opposed spins and no net moment, and the values are for another. DFT often gives a metal weak moments that the real one lacks, so this one's may not be real.", "This is the lowest state found from 17 collinear starts. The list's distances and energies, per Pd or Pt atom, are from rougher runs with fewer k-points, on the structure relaxed from parallel spins. With the full k-points, and relaxed only where that promised a gain, the best other state lies 0.2 meV per Pd or Pt atom higher."]}}